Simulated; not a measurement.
{"formula": "KPuO(AsO4)", "space_group": "C2/c", "property": "relaxed structure and formation energy", "method": {"name": "r²SCAN+U (U = 1 eV on Pu)", "program": "dft", "known_error": "On 18 oxides and halides of Np and Pu in our tests, each left out of the fit of its elements' energies, it missed measured formation enthalpies by 0.04 eV per atom on average, but, partly against estimated enthalpies, it put some halides 0.05 to 0.27 too low."}, "notes": ["A learned potential took the relaxation's first steps, and DFT finished it. No distortion of lower symmetry was looked for, except any that an order of spins or orbitals brings, so the crystal may be unstable against one.", "The values with spin–orbit coupling rest on a further run, with no atom moved and the spins started along c. All the others leave it out.", "The hull is built from a list of measured and predicted phases of these elements, in the same method. Most of those were relaxed by a learned potential and then loosely by DFT, which in a few left the potential's cell as it was.", "The energies of the metals with a U, and of O₂, F₂ and Cl₂, each have a shift that is fitted to measured formation enthalpies.", "The density takes Pu's mass number as 244.", "A label such as O1 counts that element's sites, in the structure's order.", "The formation energy is relative to bcc K, Pu's fitted energy, black As (not its usual form) and O₂'s fitted energy.", "Our list of phases has no other structure of this formula, so none was compared.", "The moments on plutonium are the spins alone, without the orbital moment, which opposes the spin and is usually as large or larger. The real moments on plutonium, and their order, may be quite different, or they may vanish.", "Plutonium has no stable isotope, so this crystal is radioactive.", "The formation energy isn't corrected for spin–orbit coupling.", "In our tests on NpO₂ and PuO₂, the gap in r²SCAN+U was 0.9 to 1.4 eV too narrow (against the measured gaps in McCleskey et al., J. Appl. Phys. 113, 013515, 2013).", "r²SCAN+U can choose the wrong magnetic order, or give one to a crystal that really has none."], "caution": "Some of these results are doubtful; see the notes after them.", "values": {"formation_energy_eV_per_atom": -2.441, "energy_above_hull_meV_per_atom": 14, "band_gap_eV": 1.43, "gap_is_direct": true, "least_direct_gap_eV": 1.43, "density_g_per_cm3": 5.59, "volume_Å3_per_atom": 16.27, "magnetic_order": "ferromagnetic", "kind_of_order_is_decided_in_this_method": false, "net_moment_μB_per_formula_unit": 4.0, "band_gap_with_spin_orbit_eV": 1.39, "dimensions_of_bonding": 3, "is_polar": false, "nearest_neighbours_Å": {"As–O": 1.69, "Pu–O": 2.09, "K–O": 2.6}, "neighbours": {"K": "7 O at 2.60 to 3.00 Å", "Pu": "6 O (2 at 2.09, 2 at 2.31 and 2 at 2.33 Å) [PuO₆ octahedron, uneven bonds, angles 84 to 96°]", "As": "4 O (2 at 1.69 and 2 at 1.70 Å) [AsO₄ tetrahedron]", "O1": "2 Pu at 2.09 Å (142° apart) and 1 K at 2.60 Å", "O2": "1 As at 1.70 Å, 1 Pu at 2.33 Å and 2 K at 2.81 and 3.00 Å", "O3": "1 As at 1.69 Å, 1 Pu at 2.31 Å and 1 K at 2.77 Å"}, "shortest_distances_of_other_pairs_Å": {"K–Pu": 3.76, "Pu–Pu": 3.95}, "lowest_mixture_of_other_formulas": [{"formula": "KAsO3", "space_group": "Pbcn", "share_of_atoms": 0.625, "formation_energy_eV_per_atom": -1.759, "structure_is_from": "the Materials Project"}, {"formula": "PuO2", "space_group": "Fm-3m", "share_of_atoms": 0.375, "formation_energy_eV_per_atom": -3.613, "structure_is_from": "the Materials Project"}], "energy_above_that_mixture_meV_per_atom": 14}, "structure": {"cell": {"a": 7.413, "b": 9.818, "c": 7.895, "beta": 115.01}, "sites": [["K", "4e", 0, 0.3341, 0.25], ["Pu", "4a", 0, 0, 0], ["As", "4e", 0, 0.6845, 0.25], ["O", "4e", 0, 0.0691, 0.25], ["O", "8f", 0.0913, 0.2163, 0.6281], ["O", "8f", 0.1783, 0.4193, 0.9]], "relaxed_in": "r²SCAN+U (U = 1 eV on Pu)", "before_relaxation": {"source": "a calculated one from the Alexandria database", "space_group": "C2/c", "cell": {"a": 7.484, "b": 9.902, "c": 7.918, "beta": 114.45}, "sites": [["K", "4e", 0, 0.3327, 0.25], ["Pu", "4a", 0, 0, 0], ["As", "4e", 0, 0.6838, 0.25], ["O", "4e", 0, 0.0646, 0.25], ["O", "8f", 0.0897, 0.216, 0.6229], ["O", "8f", 0.1806, 0.4218, 0.8981]]}}, "notes_on_the_results": {"notes": ["Through its 6 O, Pu shares corners with 2 Pu (Pu–O–Pu 142°) and 4 As. Through its 4 O, As shares corners with 4 Pu. That count leaves out K.", "The magnetic order is undecided, since the lowest states are too close to rank with confidence.", "Occupations of the f shells' natural orbitals, out of 1 for each spin, with U = 1 eV on Pu: Pu, majority 0.99 × 2, 0.98 × 2, 0.24, 0.15, 0.11 and minority 0.16, 0.09 × 2, 0.04 × 2, 0.02, 0.00. These 5f orbitals are found without spin–orbit coupling, which would mix them, so the real states are combinations of them.", "The electrons with a U may settle in several states, and this is the lowest that a search found in this cell.", "The band gap is direct, at a point near k = (0.33, 0, 0). Both edges of the gap belong to the majority spin. The valence bands are as high at the zone-boundary point k = (0, 1, 0), to within 0.01 eV. Here k is in the reciprocal axes of the conventional cell."]}, "run_times": {"relaxation_and_ground_state": ["The learned potential PET-OMat, first guess at the structure, which DFT may not use (16 atoms): 9 s on 4 vCPUs (AMD EPYC).", "r²SCAN+U single point, 8 runs (16 atoms, spin-polarised): from 28 s (3×3×3 k-mesh, light settings) to 92 s (36 k-points) on 4 vCPUs (Intel Xeon), summing to 7.6 min.", "r²SCAN+U single point, 11 runs (spin-polarised): from 12 s (16 atoms, 36 k-points, light settings) to 3.4 min (32 atoms, 90 k-points) on 16 vCPUs, summing to 10 min.", "r²SCAN+U search for the lowest filling of the orbitals, 2 runs (16 atoms, 12 k-points, spin-polarised, light settings): 27 to 68 s each on 4 vCPUs (Intel Xeon).", "r²SCAN+U relaxation (16 atoms, 36 k-points, spin-polarised, 7 steps): 72 s on 16 vCPUs (Intel Xeon).", "r²SCAN+U single point with band energies, 2 runs (16 atoms, 180 k-points, spin-polarised): 50 s (bands at 44 k-points) and 78 s (bands at 109 k-points) on 16 vCPUs (Intel Xeon).", "r²SCAN+U single point with band energies (16 atoms, 24 k-points, bands at 14 k-points, spin-polarised): 51 s on 4 vCPUs (Intel Xeon).", "r²SCAN+U+SOC single point with band energies (16 atoms, 24 k-points, bands at 14 k-points): 4.3 min on 16 vCPUs (Intel Xeon).", "Together these used 5.5 vCPU-hours."]}}